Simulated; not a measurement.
{"formula": "MgCoSi", "space_group": "P4/nmm", "property": "plasma frequency and Fermi velocity", "method": {"name": "r²SCAN", "program": "The DFT code and BoltzTraP2 26.3.1", "known_error": "In our tests on 28 metals, its plasma frequencies missed the measured ones by 13% in the median and were mostly too high, most of all in the magnets Fe and FeSn, at 1.7 and 2.6 times the measured."}, "notes": ["BoltzTraP2 interpolated the bands from 540 irreducible k-points. The sums over the Fermi surface are at 300 K, without spin–orbit coupling. The plasma frequency is Drude's, unscreened. All electrons are taken to have one mean free path λ, which isn't calculated. Correlations that make electrons heavier are left out.", "The remaining notes are on the crystal's structure and ground state.", "r²SCAN puts the magnetic metals Cr, Fe and Co too low in energy beside many of their compounds, so one that has been made can seem unstable, most of all where that element is among its competing phases."], "values": {"plasma_frequency_eV": 4.97, "rms_fermi_velocity_1e5_m_per_s": 6.06, "resistivity_times_mean_free_path_1e-16_ohm_m2": 12.8, "lowest_plasma_frequency_eV": 4.79, "highest_plasma_frequency_eV": 5.3, "resistivity_times_mean_free_path_along_best_axis_1e-16_ohm_m2": 11.6, "resistivity_times_mean_free_path_along_worst_axis_1e-16_ohm_m2": 13.5}, "structure": {"origin_choice": 2, "cell": {"a": 3.785, "c": 6.055}, "sites": [["Mg", "2c", 0.25, 0.25, 0.3285], ["Co", "2a", 0.75, 0.25, 0], ["Si", "2c", 0.25, 0.25, 0.7914]], "relaxed_in": "r²SCAN", "starting_structure": "a calculated one from the Alexandria database"}, "ground_state": {"method": "r²SCAN", "program": "dft", "energy_above_hull_meV_per_atom": 1, "magnetic_order": "none"}, "notes_on_the_results": {"notes": ["The plasma frequency is 4.79 eV in the ab plane and 5.30 along c, with a root mean square of 4.97. On their own k-mesh, these sums have 0.37 states per eV and atom at the Fermi level.", "The resistivity times λ is 13.5 × 10⁻¹⁶ Ω m² in the ab plane and 11.6 along c, with a harmonic mean of 12.8."]}, "run_times": {"this_property": ["r²SCAN single point with band energies, 4 runs (6 atoms, 512 k-points): from 10 s (bands at 90 k-points) to 16 s (bands at 320 k-points) on 4 vCPUs (AMD EPYC), summing to 55 s.", "r²SCAN single point with band energies (6 atoms, 512 k-points, bands at 540 k-points): 7 s on 16 vCPUs (AMD EPYC).", "BoltzTraP2, band interpolation and Boltzmann transport, 3 runs (6 atoms): from 8 s (4 bands, 90 irreducible k-points) to 10 s (5 bands, 540 irreducible k-points) on 4 vCPUs (AMD EPYC), summing to 26 s.", "Together these used 7.3 vCPU-minutes."]}}